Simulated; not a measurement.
{"formula": "CuP2", "space_group": "P2_1/c", "property": "relaxed structure and ground state", "method": {"name": "optB88-vdW", "program": "VASP 6.6.1", "in_general": "The crystal is relaxed with density functional theory in VASP, a plane-wave PAW code, using optB88-vdW, a nonlocal van der Waals functional, with spin. DFT starts from a learned potential's guess (PET-MAD or PET-OMat) where that lies near the starting structure, and from the starting structure too where the guess goes far. A few collinear magnetic orders are tried wherever a moment survives, and the relaxation keeps the starting symmetry unless such an order lowers it. All this is at 0 K, for perfectly ordered crystals, without zero-point energy, spin–orbit coupling or a Hubbard U. VASP gives the energies, forces and stresses, and our own optimiser moves the atoms and the cell, with the stress corrected for the finite cutoff."}, "structure": {"cell": {"a": 5.814, "b": 4.853, "c": 7.586, "beta": 112.41}, "sites": [["Cu", "4e", 0.1464, 0.0395, 0.4193], ["P", "4e", 0.245, 0.72, 0.7007], ["P", "4e", 0.4064, 0.116, 0.0806]], "relaxed_in": "optB88-vdW", "starting_structure": "a measured one from the Crystallography Open Database", "before_relaxation": {"space_group": "P2_1/c", "cell": {"a": 5.802, "b": 4.807, "c": 7.525, "beta": 112.68}, "sites": [["Cu", "4e", 0.1435, 0.0395, 0.4158], ["P", "4e", 0.2493, 0.7212, 0.6989], ["P", "4e", 0.4066, 0.1147, 0.0805]]}}, "values": {"volume_Å3_per_atom": 16.49, "density_g_per_cm3": 4.21, "formation_energy_eV_per_atom": -0.127, "band_gap_eV": 0.87, "least_direct_gap_eV": 0.9, "magnetic_order": "none"}, "measured": ["Measured at an unlisted temperature: a = 5.802 Å, b = 4.807 Å, c = 7.525 Å and β = 112.68° (Acta Chemica Scandinavica 19, 229, 1965; COD 1541349). The relaxed volume is 2.2% larger. In the measured cell, the relaxed fractional coordinates put every atom within 0.04 Å of its measured place."], "notes_on_the_results": {"notes": ["Relaxed CuP₂: space group P2_1/c, 12 atoms in the primitive cell, 16.49 Å³ per atom, 4.21 g/cm³", "Neighbours: Cu has 4 P at 2.27 to 2.52 Å and 1 Cu at 2.48 Å [CuP₄, with angles of 96 to 120°]. P1 has 2 P at 2.22 and 2.24 Å and 3 Cu (1 at 2.32, 1 at 2.41 and 1 at 2.52 Å). P2 has 3 P (1 at 2.22, 1 at 2.23 and 1 at 2.24 Å) and 1 Cu at 2.27 Å.", "Formation energy: −0.127 eV per atom, from fcc Cu (space group Fm-3m) and black P (space group Cmce; measured enthalpies start from red P or else from white P, which lies higher).", "Magnetism: no moments survive from a start with parallel spins.", "Band gap (optB88-vdW): 0.87 eV, indirect, from a point near k = (0, 0, 0.18) to a point near k = (0.08, 0, 0.19). At their nearest, the two edges' k-points lie 0.10 Å⁻¹ apart. The least direct gap is 0.90 eV, at a point near k = (0.01, 0, 0.19). Here k is in the reciprocal axes of the conventional cell."]}, "run_times": {"this_calculation": ["VASP, optB88-vdW single point, 2 runs (12 atoms): 33 s (24 k-points, spin-polarised, light settings) and 63 s (96 k-points) on 16 vCPUs.", "The learned potential PET-OMat, finite-difference Hessian to precondition DFT's relaxation, 2 runs (12 atoms): 9 to 11 s each on 4 vCPUs (AMD EPYC).", "VASP, optB88-vdW relaxation, 2 runs (12 atoms, 3 steps): 65 s (24 k-points) and 2.0 min (96 k-points) on 16 vCPUs (AMD EPYC).", "VASP, optB88-vdW single point with band energies (12 atoms, 96 k-points, bands at 263 k-points): 3.5 min on 16 vCPUs (Intel Xeon).", "Together these used 2.2 vCPU-hours."]}}